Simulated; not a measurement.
{"formula": "La3Ga2Si", "space_group": "Pnma", "property": "electric field gradients and quadrupole couplings", "method": {"name": "r²SCAN", "program": "dft", "known_error": "In our tests on 74 crystals, none a known magnet or with a U, 83 quadrupole couplings lay typically 10% from the measured ones, but small ones can be far off, and in four salts with nearly degenerate d orbitals Fe's Mössbauer splittings were mostly 1.6 to 3 times too large."}, "notes": ["The gradients are for atoms at rest. Vzz is the tensor's principal value of largest size. A coupling is the size of eQVzz/h, for the isotope's tabulated quadrupole moment Q (Stone, IAEA, INDC(NDS)-0833, 2021). A site's number counts its element's sites in the structure's order.", "At La1, La2, La3 and Si, a coarser mesh of k-points may change the gradient by up to a quarter, or by 0.04 × 10²¹ V/m² where it is small.", "The gradients are those of the magnetic state, whose order, uneven filling of the orbitals or slight distortion can give a site a gradient or an asymmetry that the structure's symmetry forbids. Where it makes a site's atoms differ, the largest is given. An NQR line leaves out the hyperfine field of that order, which would split it."], "caution": "Some of these results are doubtful; see the notes after them.", "structure": {"cell": {"a": 12.419, "b": 4.234, "c": 12.763}, "sites": [["La", "4c", 0.0717, 0.25, 0.1268], ["La", "4c", 0.1993, 0.25, 0.7939], ["La", "4c", 0.3866, 0.25, 0.0558], ["Ga", "4c", 0.3051, 0.25, 0.4861], ["Ga", "4c", 0.4642, 0.25, 0.8126], ["Si", "4c", 0.1367, 0.25, 0.3712]], "relaxed_in": "r²SCAN", "starting_structure": "a calculated one from the Alexandria database"}, "values": {"sites": {"La1": {"Vzz_1e21_V_per_m2": -5.68, "asymmetry": 0.9, "isotope": "139La", "quadrupole_coupling_size_MHz": 28.3, "highest_NQR_line_MHz": 5.53}, "La2": {"Vzz_1e21_V_per_m2": 7.81, "asymmetry": 0.84, "isotope": "139La", "quadrupole_coupling_size_MHz": 38.9, "highest_NQR_line_MHz": 7.7}, "La3": {"Vzz_1e21_V_per_m2": 11.3, "asymmetry": 0.36, "isotope": "139La", "quadrupole_coupling_size_MHz": 56.4, "highest_NQR_line_MHz": 11.9}, "Ga1": {"Vzz_1e21_V_per_m2": 2.82, "asymmetry": 0.33, "Vzz_axis": "towards a neighbouring Si", "isotope": "69Ga", "quadrupole_coupling_size_MHz": 11.7, "highest_NQR_line_MHz": 5.93}, "Ga2": {"Vzz_1e21_V_per_m2": 5.45, "asymmetry": 0.82, "Vzz_axis": "along b", "isotope": "69Ga", "quadrupole_coupling_size_MHz": 22.5, "highest_NQR_line_MHz": 12.5}, "Si": {"Vzz_1e21_V_per_m2": -2.84, "asymmetry": 0.29}}}, "ground_state": {"method": "r²SCAN", "program": "dft", "energy_above_hull_meV_per_atom": 80, "magnetic_order": "ferromagnetic", "kind_of_order_is_decided_in_this_method": false}, "notes_on_the_results": {"notes": ["By Löwdin's projections, Ga1's p orbital along the axis of Vzz holds 0.71 electrons, and the two across it 0.86 each on average; Ga2's p orbital along the axis of Vzz holds 0.67 electrons, and the two across it 0.86 each on average. These counts move charge from anions to cations, so they compare only between sites with like neighbours, and to about 0.03 electron. In our tests an imbalance of under 0.2 electron followed the gradient poorly.", "Where the asymmetry is near 1, Vzz's sign and axis say little.", "The remaining notes are on the crystal's structure and ground state.", "The magnetic order is undecided, since a rougher run with opposed spins, which are slight within the atomic spheres, ended near or below parallel spins and wasn't followed up. DFT often gives a metal weak moments that the real one lacks, so this one's may not be real."]}, "run_times": {"this_property": ["r²SCAN single point with electric field gradients, with its SCF unconverged (24 atoms, 288 k-points, spin-polarised): 17 min on 16 vCPUs (Intel Xeon).", "r²SCAN single point with electric field gradients (24 atoms, 288 k-points, spin-polarised): 22 min on 32 vCPUs (Intel Xeon).", "r²SCAN single point with electric field gradients (24 atoms, 144 k-points, spin-polarised): 15 min on 16 vCPUs (AMD EPYC).", "r²SCAN single point (24 atoms, 144 k-points, spin-polarised): 11 min on 32 vCPUs (Intel Xeon).", "Together these used 26 vCPU-hours."]}}